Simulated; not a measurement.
{"formula": "Cs3AuCl2", "space_group": "Immm", "property": "effective masses", "method": {"name": "r²SCAN+rVV10 without spin–orbit coupling or phonons, as the bare bands' conductivity masses, averaged over each edge's carriers at 300 K", "program": "The DFT code and BoltzTraP2 26.3.1", "known_error": "In our tests against HSE06 with spin–orbit coupling, r²SCAN's mean masses were 8% off for the electrons of 12 semiconductors and 13% off for the holes of nine, which were mostly too light."}, "notes": ["A carrier's mass is the harmonic mean over directions.", "The distance to the next band is the least at one k-point, among the states within 0.1 eV of the edge.", "Spin–orbit coupling on its heavy atoms can change the masses markedly.", "Values are capped at 50 mₑ. A heavier mass is only rough, and the interpolation's noise can make it far too light.", "Coordinates of k are in the reciprocal axes of the conventional cell.", "The remaining notes are on the crystal's structure and ground state.", "In our tests on compounds of Rh, Ir, Pd, Pt or Au with oxygen or a halogen, the gap in r²SCAN+rVV10 was typically 30 to 50% narrower than HSE06's, which may itself be too wide.", "With spin–orbit coupling a gap in r²SCAN+rVV10 is usually too narrow, so it needn't be nearer the real one than the gap without."], "structure": {"cell": {"a": 4.922, "b": 6.987, "c": 14.907}, "sites": [["Cs", "2a", 0, 0, 0], ["Cs", "4i", 0, 0, 0.3263], ["Au", "2d", 0.5, 0, 0.5], ["Cl", "4j", 0.5, 0, 0.1649]], "relaxed_in": "r²SCAN+rVV10", "starting_structure": "a calculated one from the Alexandria database"}, "values": {"electron_mass_mₑ": 1.1, "electron_masses_by_direction_mₑ": {"along a": 0.53, "along b": 1.2, "along c": "over 50"}, "electron_density_of_states_mass_mₑ": 2.9, "effective_density_of_conduction_states_at_300_K_per_cm3": 1.2e+20, "conduction_bottom_at": "zone-boundary point k = (0.5, 0.5, 0)", "distance_to_the_next_conduction_band_eV": 0.16, "hole_mass_mₑ": 1.3, "hole_masses_by_direction_mₑ": {"along b": 0.54, "along a": 2.4, "along c": "over 50"}, "hole_density_of_states_mass_mₑ": 3.3, "effective_density_of_valence_states_at_300_K_per_cm3": 1.5e+20, "valence_top_at": "zone-boundary point k = (0.5, 0.5, 0)", "distance_to_the_next_valence_band_eV": 1.13}, "ground_state": {"method": "r²SCAN+rVV10", "program": "dft", "energy_above_hull_meV_per_atom": 65, "magnetic_order": "none"}, "notes_on_the_results": {"notes": ["Electrons, whose edge lies at the zone-boundary point k = (0.5, 0.5, 0): 0.53 mₑ along a, 1.19 along b and 110 along c, with a harmonic mean of 1.10. Their density-of-states mass, with all bands and valleys, is 2.85 mₑ. At the edge's own wavevector, the next band lies 0.50 eV higher. Among the states within 0.1 eV of the edge, that vertical distance falls to about 0.16 eV.", "Holes, whose edge lies at the zone-boundary point k = (0.5, 0.5, 0): 0.54 mₑ along b, 2.42 along a and 690 along c, with a harmonic mean of 1.32. Their density-of-states mass, with all bands and valleys, is 3.32 mₑ. At the edge's own wavevector, the next band lies 1.21 eV lower. Among the states within 0.1 eV of the edge, that vertical distance falls to about 1.13 eV."]}, "run_times": {"this_property": ["r²SCAN+rVV10 single point with band energies, 2 runs (6 atoms, 48 k-points): 8 s (bands at 1 k-point) and 13 s (bands at 42 k-points) on 4 vCPUs (Intel Xeon).", "r²SCAN+rVV10 single point with band energies, 5 runs (6 atoms, 48 k-points): from 6 s (bands at 200 k-points) to 16 s (bands at 258 k-points) on 16 vCPUs, summing to 50 s.", "BoltzTraP2, band interpolation and Boltzmann transport (6 atoms, 3 bands, 605 irreducible k-points): 21 s on 4 vCPUs (AMD EPYC).", "Together these used 16 vCPU-minutes."]}}